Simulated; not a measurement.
{"formula": "Ba8Mn8O23", "space_group": "Amm2", "property": "band gap and magnetic moments under pressure", "method": {"name": "r²SCAN+U (U = 1.7 eV on Mn), from cells of slightly less and more volume with the shape and atoms relaxed, at 0 K", "program": "dft", "known_error": "In our tests of r²SCAN on nine mostly stiff crystals without moments, the gap's dE/d ln V was on average 1.0 eV from the measured one and its dE/dP 7 meV per GPa, though a soft crystal's error per GPa can be many times that, and those tests say nothing of a magnet's slopes."}, "notes": ["The remaining notes are on the crystal's structure and ground state.", "In our tests on oxides, the gap in r²SCAN with a U missed measured ones by 0.5 eV on average, and was about as often too wide as too narrow.", "r²SCAN+U can choose the wrong magnetic order, or give one to a crystal that really has none."], "caution": "Some of these results are doubtful; see the notes after them.", "structure": {"cell": {"a": 18.991, "b": 5.679, "c": 9.926}, "sites": [["Ba", "2a", 0, 0, 0], ["Ba", "2b", 0.5, 0, 0.3266], ["Ba", "4c", 0.1242, 0, 0.6662], ["Ba", "4c", 0.246, 0, -0.0015], ["Ba", "4c", 0.3638, 0, 0.6576], ["Mn", "4c", 0.064, 0, 0.3332], ["Mn", "4c", 0.1925, 0, 0.3342], ["Mn", "4c", 0.3237, 0, 0.3291], ["Mn", "4c", 0.4289, 0, -0.0033], ["O", "2a", 0, 0, 0.4815], ["O", "4c", 0.1273, 0, 0.1858], ["O", "4c", 0.255, 0, 0.4811], ["O", "4c", 0.3739, 0, 0.1692], ["O", "4d", 0, 0.2239, 0.2591], ["O", "4e", 0.5, 0.2177, 0.0497], ["O", "8f", 0.1272, 0.2238, 0.4075], ["O", "8f", 0.255, 0.2211, 0.2598], ["O", "8f", 0.3782, 0.249, 0.905]], "relaxed_in": "r²SCAN+U (U = 1.7 eV on Mn)", "starting_structure": "a calculated one from the Materials Project"}, "values": {"gap_slope_with_pressure_meV_per_GPa": 9.4, "gap_slope_with_log_volume_eV": -0.93, "least_direct_gap_slope_with_log_volume_eV": null, "log_moment_slope_with_log_volume": 0.31, "hydrostatic_bulk_modulus_GPa": 99.1}, "ground_state": {"method": "r²SCAN+U", "program": "dft", "energy_above_hull_meV_per_atom": 0, "band_gap_eV": 2.27, "magnetic_order": "antiferromagnetic"}, "notes_on_the_results": {"notes": ["With 2% less and more volume (steps of 0.02 in ln V), and the shape and atoms relaxed, in the same magnetic order, the pressure changes by +2.08 and −1.88 GPa, which is a bulk modulus of 99.1 GPa. Each 1% of volume changes a by 0.30%, b by 0.35% and c by 0.34%.", "The r²SCAN+U gap changes by +19 meV when squeezed and by −18 meV when stretched, so dE/d ln V is −0.93 eV and dE/dP is 9.4 meV per GPa.", "The least direct gap changes by +4 meV when squeezed and by −14 meV when stretched. Those make no single slope. The squeezed side alone gives a dE/d ln V of −0.21 eV and the stretched side −0.69, and neither counts as a result.", "The integral of the spin density's size, which is 0.71 μB per atom, changes by −0.62% when squeezed and by +0.61% when stretched, so d ln m/d ln V is 0.31.", "A slope of under 1 eV in the volume is within the method's error, so even its sign is unsure."]}, "run_times": {"this_property": ["r²SCAN+U relaxation in a fixed cell, 6 runs (78 atoms, 48 k-points, spin-polarised): from 6.7 min (4 steps) to 16 min (6 steps) on 16 vCPUs (Intel Xeon), summing to 68 min.", "r²SCAN+U single point with band energies, 3 runs (78 atoms, 48 k-points, bands at 42 k-points, spin-polarised): 5.8 to 8.1 min each on 16 vCPUs (Intel Xeon), summing to 20 min.", "Together these used 24 vCPU-hours."]}}